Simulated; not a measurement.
{"formula": "AuZn", "space_group": "Pm-3m", "property": "surface energy and work function", "of": {"face": "(1 0 0)", "termination": "half a plane of Au, with Zn at 1.57 Å beneath it as cut"}, "method": {"name": "r²SCAN on a slab", "program": "dft", "known_error": "In our r²SCAN tests, work functions were 0.2 eV too low on average and up to 0.7 (37 faces of 16 crystals), and five elements' mean surface energies within 21% of measurement; compounds' are untested."}, "notes": ["The surface stress is rough: in our test on one face of a metal, it went from 0.8 to 1.9 N/m with the mesh and the thickness.", "The cut leaves half of one plane on each side, and a face that ends in a whole plane can have very different values.", "The cut breaks 40.4 Au–Zn (2.73 Å), 20.2 Au–Au (3.15 Å) and 10.1 Zn–Zn (3.15 Å) bonds per nm², for the two new faces together.", "The slab is bare and stoichiometric. A learned potential (PET-OMat) chose its cut and starting positions, from which r²SCAN relaxed it. A reconstruction may have been missed, and no other thickness was tried.", "The values leave out spin–orbit coupling.", "The remaining notes are on the crystal's structure and ground state.", "A real form can lie above another if it is made at high pressure or temperature. DFT can also misrank two forms, as r²SCAN puts rutile above anatase, and hcp Co above bcc."], "values": {"surface_energy_J_per_m2": 1.13, "work_function_eV": 4.65, "tensile_surface_stress_averaged_over_directions_N_per_m": 1.5, "outer_atoms_move_out_from_slab_middle_A": {"Au": -0.14}}, "structure": {"cell": {"a": 3.148}, "sites": [["Au", "1a", 0, 0, 0], ["Zn", "1b", 0.5, 0.5, 0.5]], "relaxed_in": "r²SCAN", "starting_structure": "a measured one from the Crystallography Open Database", "slab": {"atoms": 20, "thickness_A": 15.7, "surface_cell": {"a": 3.15, "b": 6.3, "gamma": 90.0}}}, "ground_state": {"method": "r²SCAN", "program": "dft", "energy_above_hull_meV_per_atom": 10, "magnetic_order": "none"}, "notes_on_the_results": {"notes": ["Another cut of this face gives 1.14 J/m².", "The remaining notes are on the crystal's structure and ground state.", "The crystal lies 10 meV per atom above another structure of this formula, one built by analogy with a form of AuBe, in space group P2_13."]}, "run_times": {"this_property": ["The learned potential PET-OMat, first guess at the structure, which DFT may not use (2 atoms): 10 s on 4 vCPUs (AMD EPYC).", "The learned potential PET-OMat, screening and relaxations of candidate slabs, 3 runs (at most 112 atoms): from 31 s (1 face) to 2.2 min (7 faces) on 16 vCPUs (AMD EPYC), summing to 3.8 min.", "r²SCAN relaxation in a fixed cell, 6 runs (cell with vacuum): from 16 s (14 atoms, 108 k-points, 4 steps) to 76 s (36 atoms, 45 k-points, 8 steps) on 16 vCPUs (AMD EPYC), summing to 3.9 min.", "r²SCAN single point, 6 runs (cell with vacuum): from 17 s (14 atoms, 234 k-points) to 54 s (36 atoms, 104 k-points) on 16 vCPUs (AMD EPYC), summing to 3.4 min.", "r²SCAN single point, 4 runs: from 24 s (4 atoms, 3,402 k-points) to 73 s (4 atoms, 3,744 k-points) on 4 vCPUs (AMD EPYC), summing to 2.6 min.", "Together these used 3.1 vCPU-hours.", "These runs were for 6 cuts of its faces together."]}}